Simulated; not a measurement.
{"formula": "In3Se4", "space_group": "R-3m", "property": "surface energy and work function", "of": {"face": "(0 0 0 1)", "termination": "Se, with In at 1.30 Å beneath it as cut"}, "method": {"name": "r²SCAN+rVV10 on a slab", "program": "dft", "known_error": "In our r²SCAN tests, work functions were 0.2 eV too low on average and up to 0.7 (37 faces of 16 crystals), and five elements' mean surface energies within 21% of measurement; compounds' are untested."}, "notes": ["The surface stress is rough: in our test on one face of a metal, it went from 0.8 to 1.9 N/m with the mesh and the thickness.", "Layers, chains or molecules can stay where the learned potential left them, with forces under the limit, so the outer atoms' moves are unsure.", "The cut breaks no bond between nearest neighbours.", "The slab is bare and stoichiometric. A learned potential (PET-OMat) chose its cut and starting positions, from which r²SCAN+rVV10 relaxed it. A reconstruction may have been missed, and no other thickness was tried."], "values": {"surface_energy_J_per_m2": 0.14, "cleavage_energy_meV_per_A2": 17.6, "work_function_eV": 5.17, "tensile_surface_stress_averaged_over_directions_N_per_m": 0.2, "outer_atoms_move_out_from_slab_middle_A": {"Se": 0.01}}, "structure": {"cell": {"a": 3.997, "c": 38.235}, "sites": [["In", "3a", 0, 0, 0], ["In", "6c", 0, 0, 0.4264], ["Se", "6c", 0, 0, 0.1271], ["Se", "6c", 0, 0, 0.2906]], "relaxed_in": "r²SCAN+rVV10", "starting_structure": "a calculated one from the Materials Cloud three-dimensional crystals database, as copied in the data set Massive Atomic Diversity", "slab": {"atoms": 7, "thickness_A": 12.7, "surface_cell": {"a": 4.0, "b": 4.0, "gamma": 120.0}}}, "ground_state": {"method": "r²SCAN+rVV10", "program": "dft", "energy_above_hull_meV_per_atom": 11, "magnetic_order": "none"}, "run_times": {"this_property": ["The learned potential PET-OMat, first guess at the structure, which DFT may not use (7 atoms): 15 s on 4 vCPUs (AMD EPYC).", "The learned potential PET-OMat, screening and relaxations of candidate slabs (at most 112 atoms, 14 faces): 4.4 min on 16 vCPUs (Intel Xeon).", "r²SCAN+rVV10 relaxation in a fixed cell (7 atoms, 100 k-points, cell with vacuum, 3 steps): 12 s on 16 vCPUs (AMD EPYC).", "r²SCAN+rVV10 single point (7 atoms, 196 k-points, cell with vacuum): 25 s on 4 vCPUs (Intel Xeon).", "r²SCAN+rVV10 single point (7 atoms, 1,176 k-points): 20 s on 16 vCPUs (Intel Xeon).", "Together these used 82 vCPU-minutes."]}}